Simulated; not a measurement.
{"title": "Selective deposition: a molecule's loss from a full layer of BuPO₃H₂ [butylphosphonic acid] on hydroxylated monoclinic ZrO₂(-111), with 4.5 bridging OH per nm², by H₂ [hydrogen]", "notation": "A star marks what is bound to the surface. Where an atom or a bond is called the face's, it may be the layer's.", "scope": "Only a few sorts of loss were searched, and “the by-product” is whatever leaves the layer. No other isomer of what leaves was searched.", "series": [{"series": "Selective deposition: a molecule's loss from a layer of BuPO₃H₂ [butylphosphonic acid] on each surface, by H₂ [hydrogen]", "what_changes": "the surface"}, {"series": "Selective deposition: a molecule's loss from a layer of each inhibitor on hydroxylated monoclinic ZrO₂(-111), with 4.5 bridging OH per nm², by H₂ [hydrogen]", "what_changes": "the inhibitor"}, {"series": "Selective deposition: a molecule's loss from a layer of BuPO₃H₂ [butylphosphonic acid] on hydroxylated monoclinic ZrO₂(-111), with 4.5 bridging OH per nm², by each co-reactant", "what_changes": "the co-reactant"}], "method": {"slab": "The slab was cut from the bulk crystal, with 3 trilayers, of which the lowest is held. Water was split on it, at places that were sought with the learned potential PET-MAD and ranked in r²SCAN+rVV10. Its back has the same ending, which is held too. It carries a layer of PC₄H₁₀O₃ from BuPO₃H₂, held by O–Zr bonds, in place of some of the face's OH (BuPO₃H₂ + OH* → PC₄H₁₀O₃* + H₂O), with 6 in the cell, or 4.5 per nm². Learned potentials proposed that packing, and it's full by our own criterion. For each sort of loss up to three molecules were tried, from the half that the potential finds better held (or the nearest pairs, for a disulfide), and the easiest is given. A weaker one may go sooner, and the last ones later. For this record DFT relaxed all but the 45 held atoms of the slab's 222 (Zr₃₆P₆C₂₄H₆₆O₉₀), in a periodic cell of 11.97 by 12.18 Å at 114° (1.33 nm²) that is 32.5 Å high.", "dft": "Plane-wave PAW DFT, with a cutoff of 540 eV (around which the plane waves fade out), the Γ point alone, Gaussian smearing of 0.01 eV and a dipole correction. Each gas is one molecule in a box, at the same cutoff. Structures were converged on r²SCAN+rVV10's own forces, to 0.03 eV/Å unless a doubt says otherwise, by our optimiser, in which a learned potential only chooses the next point. Each energy is then a single point with a search for lower electronic states, magnetic ones included. The values in HSE06-D3(BJ), optB88-vdW, rev-vdW-DF2 and ωB97M-V are such single points on r²SCAN+rVV10's structures, and not those methods' own minima or saddles.", "search_for_poses": "The bound state is the lowest unreacted one that the searches for reactions met, so only places near the reacting sites were tried.", "search_for_reactions": "The sorts of reaction were chosen by rule, from the molecule's groups and the face's sites. Each was searched with the potential PET-MAD (PET-MAD-S 1.6, learned from r²SCAN without spin), with D3(BJ) added, from many docked starts at a few sites of each kind, by climbing from half-made bonds and by driving them. DFT followed the likeliest paths of the likeliest sorts, going by their tops and by how firmly their products are held. A product is its own path's, and a lower one may lie at another site. A saddle has a negative curvature in DFT, and was followed down on both sides. No barrier was searched for between the gas, the bound state and a path's own start. A lower path, or another reaction altogether, may exist.", "warnings": "The optimiser's points go through the program's interface for dynamics, which can warn of a trajectory's energy whenever the search jumps to an unrelated structure. A real change of electronic state at a given structure shows against its single point, and is then listed as a doubt.", "states": "All of these are r²SCAN+rVV10's, unless a key names another method. An atom's number is its place in the cell, and a bonded neighbour is any atom within about 1.3 times the sum of the covalent radii, which at a saddle can be a mere contact. Energies count from the surface before the step, with any arriving gas far away. An imaginary wavenumber is from DFT's curvature along a direction that the optimiser's model gave, so its size is a lower limit. A slab's gap and edges are those of the whole thin slab at its k-points, surface states and underside included, so they aren't the material's own. Where a molecule has no bound empty level, its LUMO is a state of its box. The dipole is the whole cell's, and is positive where its positive end is on top. Positions are those of the molecule and the atoms that hold it, with the vacuum along +z."}, "known_errors": ["This method's transition states missed our check against measurements: r²SCAN+rVV10 put 18 of 19, mostly of small molecules on silicon and metals, lower against the gas than experiments do, and was off by 0.38 eV on average (76% of their mean size, or 3.7 decades in a rate at 250 °C), and rev-vdW-DF2 by 0.30 eV (59%). A second check judged r²SCAN+rVV10's mean errors by pass marks that we fixed beforehand. Its measurements are mostly of small molecules, and its desorptions mostly of weakly bound ones, near 200 K. The 55 free-energy barriers to desorption from metals were 22% off, mostly too high, which passes, but is no better than guessing one value for all (rev-vdW-DF2 was 30% off, mostly too low, and misses). Without Au and Ag r²SCAN+rVV10's error is 32%, which would miss. The 31 on bare oxides and graphite were 18% off, which passes (rev-vdW-DF2 was 29% off, and misses). The 20 prefactors of desorption were 1.5 decades off, mostly too high, which only just passes, but is no better than guessing one value for all. The 16 free-energy barriers to a first reaction on metals were 26% off, mostly too low, which misses (rev-vdW-DF2 was 26% off, mostly too low, and misses). The 14 free-energy barriers to a layer's decomposition on metals were 51% off, mostly too high, which misses, and is no better than guessing one value for all (rev-vdW-DF2 was 50% off, and misses). The worst was four times too high, in a perfect layer that left its fragments no free site, and 3 more layers gave no value. The 10 chances that a precursor reacts at a collision were 4.2 decades off, too high in 8, which misses, and is no better than guessing one value for all (rev-vdW-DF2 was 4.0 decades off, too high in 8, and misses). About half of those references are our estimates from the dose that saturates a face, whereas the calculation is for its best site. The 12 chances that H₂ or CH₄ reacts at a collision with a metal were 1.6 decades off, too high in 12, which passes (rev-vdW-DF2 was 1.0 decades off, too high in 10, and passes). The 43 full layers' densities were 27% off, which misses. On metals the outcome was right for 42 of 43 molecules that react on heating, and 18 of 27 that leave whole, which misses. Another 5 of its slowest cases hadn't ended. No rate was checked for a precursor of Mo, Ru or Hf, on a native oxide, or for any precursor on a layer.", "Outside the rates, energies are electronic ones, extrapolated to no smearing, with no zero-point, thermal or entropy terms and no spin–orbit coupling. They hold for this slab and coverage, and the slab's size wasn't varied for this case.", "The layer is one small, perfect patch, and its neighbours' rearranging adds noise to every energy. A molecule beside a gap, a step or an earlier loss may go much sooner. One that has made further bonds to the face or to its neighbours, which this layer leaves out, may go much later.", "These are calculated steps on ideal slabs, and no forecast of whether or where a film grows, even where the methods agree. A rule that we built on such steps called 22 of 50 published cases of selective deposition rightly (44%), where always saying “no selectivity” gets 25."], "binding": {"reference": "The binding counts from another form of the surface, 0.17 eV below the prepared one in r²SCAN+rVV10, which was met in this search, so that the surface's own rearrangement isn't taken for binding. “The surface alone” below is that form, whose levels and dipole can differ from the prepared one's.", "value": {"quantity": "adsorption energy, which is negative where it binds. With its sign turned it's the barrier to desorption, if none lies in the way of adsorption", "eV": {"r²SCAN+rVV10": -0.06, "HSE06-D3(BJ)": -0.08, "optB88-vdW": -0.1, "rev-vdW-DF2": -0.07, "ωB97M-V": -0.08}, "agreement": "The slab's 5 methods with dispersion agree on the sign, and span 0.04 eV, about a value near zero."}, "held_by": "no bond or hydrogen bond, going by distances", "shortest_distances_Å": {"its H to the face's H": 2.65}, "states": {"the surface alone": {"bonded_neighbours_Å": {"H201": "C189 1.09", "H214": "C205 1.09"}, "bader_charges_e": {"H201": -0.01, "H214": -0.02}, "gap_eV": {"r²SCAN+rVV10": 4.37, "HSE06-D3(BJ)": 5.48}, "band_edges_from_the_vacuum_eV": {"r²SCAN+rVV10": {"highest_filled": -5.83, "lowest_empty": -1.46}, "HSE06-D3(BJ)": {"highest_filled": -6.53, "lowest_empty": -1.05}}, "dipole_e_Å": 0.5}, "the free molecule": {"bonded_neighbours_Å": {"H223": "H224 0.74", "H224": "H223 0.74"}, "bader_charges_e": {"H223": 0.0, "H224": 0.0}, "homo_lumo_gap_eV": {"r²SCAN+rVV10": 10.91, "HSE06-D3(BJ)": 11.49}}, "the bound molecule": {"bonded_neighbours_Å": {"H201": "C189 1.09", "H214": "C205 1.09", "H223": "H224 0.74", "H224": "H223 0.74"}, "bader_charges_e": {"H201": -0.01, "H214": -0.01, "H223": 0.0, "H224": 0.0, "sum over the atoms from the gas": 0.0}, "gap_eV": {"r²SCAN+rVV10": 4.37, "HSE06-D3(BJ)": 5.48}, "dipole_e_Å": 0.51}}, "vibrations": {"method": "r²SCAN+rVV10, harmonic, with imaginary wavenumbers written as negative", "moving_atoms": "H2", "zero_point_energy_less_the_reactants_eV": 0.03, "wavenumbers_per_cm": [4398, 179, 128, 105, 75, -42]}, "positions_Å": "C189 4.45 4.03 20.19; H201 4.21 3.02 20.55; C205 9.39 -0.66 20.66; H214 8.76 0.23 20.74; H223 6.30 1.58 21.29; H224 6.33 0.96 21.70"}, "reactions": [{"sort": "the group's replacement by the co-reactant", "equation": "C₄H₁₀O₃P* + H₂ → BuPO₃H₂ + H*", "reacting_bonds": {"where_the_path's_search_began": "at a Zr atom bonded to eight O, for the first molecule that was tried", "bonds_to_form": ["H224–O122", "H223–Zr97"], "bonds_to_break": ["H223–H224"], "bonds_free_to_break_or_stay": ["O120–Zr103", "O122–Zr97"]}, "outcome": "One saddle was found on the path.", "doubts": ["Some of these results are doubtful; see the notes after them."], "reference": "Its energies count from another form of the surface, 0.17 eV below the prepared one in r²SCAN+rVV10.", "values": [{"quantity": "barrier, from the bound molecule to the highest saddle", "eV": {"r²SCAN+rVV10": 2.8, "HSE06-D3(BJ)": 2.76, "optB88-vdW": 2.79, "rev-vdW-DF2": 2.67, "ωB97M-V": 3.02}, "agreement": "The slab's 5 methods with dispersion span 0.35 eV, or 13% of r²SCAN+rVV10's value."}, {"quantity": "energy of the highest saddle, from the reactants apart", "eV": {"r²SCAN+rVV10": 2.74, "HSE06-D3(BJ)": 2.69, "optB88-vdW": 2.69, "rev-vdW-DF2": 2.6, "ωB97M-V": 2.94}, "agreement": "The slab's 5 methods with dispersion agree on the sign, and span 0.34 eV, or 12% of r²SCAN+rVV10's value."}, {"quantity": "reaction energy with all the products on the surface, from the reactants apart", "eV": {"r²SCAN+rVV10": 2.71, "HSE06-D3(BJ)": 2.63, "optB88-vdW": 2.65, "rev-vdW-DF2": 2.55, "ωB97M-V": 2.91}, "agreement": "The slab's 5 methods with dispersion agree on the sign, and span 0.36 eV, or 13% of r²SCAN+rVV10's value."}, {"quantity": "reaction energy with the by-product in the gas, from the reactants apart", "eV": {"r²SCAN+rVV10": 3.4, "HSE06-D3(BJ)": 3.45, "optB88-vdW": 3.48, "rev-vdW-DF2": 3.09, "ωB97M-V": 3.53}, "agreement": "The slab's 5 methods with dispersion agree on the sign, and span 0.44 eV, or 13% of r²SCAN+rVV10's value."}, {"quantity": "desorption energy of the by-product, which includes the surface's relaxation afterwards, with no barrier searched for", "eV": {"r²SCAN+rVV10": 0.69, "HSE06-D3(BJ)": 0.82, "optB88-vdW": 0.83, "rev-vdW-DF2": 0.53, "ωB97M-V": 0.61}, "agreement": "The slab's 5 methods with dispersion agree on the sign, and span 0.30 eV, or 43% of r²SCAN+rVV10's value."}], "states": [{"state": "the path's start", "is": "a minimum", "energy_eV": 0.14, "lengths_Å": {"H224–O122": 4.98, "H223–Zr97": 6.71, "H223–H224": 0.75, "O120–Zr103": 2.15, "O122–Zr97": 2.32}}, {"state": "the saddle", "is": "a saddle", "energy_eV": 2.74, "lengths_Å": {"H224–O122": 1.0, "H223–Zr97": 2.16, "H223–H224": 2.08, "O120–Zr103": 2.21, "O122–Zr97": 2.66}, "angles_deg": {"H223–H224–O122": 99, "Zr97–O122–H224": 106, "H224–H223–Zr97": 93, "O122–Zr97–H223": 60}, "imaginary_wavenumber_per_cm": 320, "bonded_neighbours_Å": {"Zr97": "8 O at 2.01 to 2.66, H223 2.16", "Zr103": "O82 2.02, O86 2.05, O111 2.09, O114 2.12, O107 2.14, O120 2.21", "O120": "P119 1.51, Zr103 2.21", "O122": "H224 1.00, P119 1.59, Zr97 2.66", "H223": "Zr101 2.02, Zr97 2.16", "H224": "O122 1.00"}, "bader_charges_e": {"Zr97": 2.64, "Zr103": 2.67, "O120": -1.53, "O122": -1.48, "H223": -0.53, "H224": 0.67}, "gap_eV": {"r²SCAN+rVV10": 3.34, "HSE06-D3(BJ)": 4.25}, "dipole_e_Å": 0.79, "other_bonds_since_the_reactants": "Zr101–H223 and H186–O192 formed"}, {"state": "the path's end", "is": "a minimum", "energy_eV": 2.71, "lengths_Å": {"H224–O122": 1.03, "H223–Zr97": 2.18, "H223–H224": 2.19, "O120–Zr103": 2.2, "O122–Zr97": 2.68}, "bonded_neighbours_Å": {"Zr97": "8 O at 2.01 to 2.68, H223 2.18", "Zr103": "O82 2.02, O86 2.05, O111 2.09, O114 2.12, O107 2.15, O120 2.20", "O120": "P119 1.51, Zr103 2.20", "O122": "H224 1.03, P119 1.58, Zr97 2.68", "H223": "Zr101 2.01, Zr97 2.18", "H224": "O122 1.03"}, "bader_charges_e": {"Zr97": 2.65, "Zr103": 2.67, "O120": -1.53, "O122": -1.5, "H223": -0.53, "H224": 0.68}, "gap_eV": {"r²SCAN+rVV10": 3.31, "HSE06-D3(BJ)": 4.23}, "dipole_e_Å": 0.79, "other_bonds_since_the_reactants": "Zr101–H223 and H186–O192 formed, and O175–H186 parted"}, {"state": "the surface after the step", "is": "a minimum", "lengths_Å": {"H223–Zr97": 2.07}, "bonded_neighbours_Å": {"Zr97": "H223 2.07, O107 2.13, O95 2.16, O110 2.16, O210 2.20, O89 2.24, O86 2.31, O77 2.34", "Zr103": "O82 2.09, O86 2.10, O114 2.13, O107 2.13, O111 2.14, O139 2.46, H223 2.14", "H223": "Zr97 2.07, Zr103 2.14"}, "bader_charges_e": {"Zr97": 2.64, "Zr103": 2.65, "H223": -0.56}, "gap_eV": {"r²SCAN+rVV10": 3.69, "HSE06-D3(BJ)": 4.63}, "band_edges_from_the_vacuum_eV": {"r²SCAN+rVV10": {"highest_filled": -5.42, "lowest_empty": -1.74}, "HSE06-D3(BJ)": {"highest_filled": -5.96, "lowest_empty": -1.33}}, "dipole_e_Å": 0.3, "other_bonds_since_the_reactants": "Zr103–O139, Zr103–H223 and O112–H150 formed, and H150–O194 parted"}, {"state": "the leaving gas", "is": "a molecule of PC₄H₁₁O₃", "lengths_Å": {"H224–O122": 0.96}, "bonded_neighbours_Å": {"O120": "P119 1.47", "O122": "H224 0.96, P119 1.60", "H224": "O122 0.96"}, "bader_charges_e": {"O120": -1.54, "O122": -1.39, "H224": 0.61}, "homo_lumo_gap_eV": {"r²SCAN+rVV10": 6.71, "HSE06-D3(BJ)": 7.28}}], "positions_Å": {"the saddle": "O82 11.83 2.79 13.24; O86 8.92 3.65 13.41; Zr97 7.49 2.04 14.44; Zr101 4.59 3.31 14.52; Zr103 10.60 3.65 14.59; O107 9.69 1.73 14.86; O111 12.12 5.07 14.69; O114 9.61 5.47 15.02; C115 11.36 2.58 21.89; C116 11.05 3.38 20.64; C117 9.55 3.45 20.38; C118 9.15 4.09 19.05; P119 9.44 3.13 17.57; O120 10.68 3.53 16.79; O121 9.52 1.66 18.02; O122 8.22 3.43 16.60; H123 10.84 2.99 22.76; H124 11.04 1.54 21.77; H125 12.43 2.57 22.11; H126 11.56 2.95 19.77; H127 11.44 4.40 20.72; H128 9.13 2.44 20.43; H129 9.07 4.02 21.19; H130 8.08 4.31 19.05; H131 9.67 5.05 18.90; H132 9.96 1.02 17.35; H223 6.00 2.73 15.85; H224 7.38 3.81 16.97", "the surface after the step": "O82 11.77 2.84 13.18; O86 8.97 3.67 13.38; Zr97 7.70 2.05 14.43; Zr103 10.58 3.56 14.73; O107 9.77 1.60 14.55; O111 12.10 5.07 14.62; O114 9.65 5.45 15.07; O139 12.20 2.07 15.81; H223 8.73 3.26 15.76"}, "notes_on_the_results": {"doubts": ["Its top has no imaginary vibration among the atoms that were moved, so it's very flat, or needs more of the face to move.", "The search met a form of the surface 0.17 eV below the one that it began from, and energies count from the lower. A state that doesn't share that form may be too high by about as much.", "By the path's end, O175–H186 parted too. The energies include that.", "By the surface after the step, O112–H150 formed, and H150–O194 parted too. The energies include that.", "At the saddle none of the step's own bonds is clearly forming or breaking: each is either well beyond a bond's length or little changed by the unstable mode, in which H186 moves most. So it's either a very loose saddle or that of another motion on the way, such as a group's turning. Values that rest on it are this path's, and a better path may lie lower."]}}], "rates": {"about": "Rates are by transition-state theory, from each named method's energies on r²SCAN+rVV10's structures, with a value for each temperature. The spread is the range of the methods' logarithms. rev-vdW-DF2 and optB88-vdW are close kin, so their agreement shows little. Gases are ideal, with their translation, rigid rotation, symmetry number and spin. Calculated vibrations are r²SCAN+rVV10's harmonic ones, of the whole molecule and of the surface's light atoms that it engages. A small imaginary one counts as real, and any under 50 cm⁻¹ is raised to that. Every site is taken to cover 0.2 nm², to match the calculated one, to ignore its neighbours and to trap each molecule that strikes it while it's empty. Desorption follows from that by detailed balance. “At once” marks a constant over kT/h, about 10¹³ s⁻¹, where this theory fails and no spread is given. A reaction's rate is how fast an unreacted site is converted for good, if that were its only reaction. A layer's group that leaves as a molecule counts as lost only once it's in the gas. The rate includes the wait for a molecule, so it can't exceed the collisions, and methods that all reach that limit may still differ on the barrier. Tunnelling, other conformers and a weakly bound molecule's free gliding are left out, so the spread isn't the whole error. These are single steps on an ideal face, and not rates of growth. Where a top has no imaginary vibration, its softest one is taken as the reaction's.", "celsius": [150, 250, 350, 450], "gas_pressure_Pa": 10, "log10_collisions_with_a_site_per_second": [5.3, 5.2, 5.2, 5.1], "the_whole_molecule": {"vibrations": "calculated", "entropy_of_adsorption_J_per_mol_K_at_250_C_and_1_bar": -50, "desorption": {"log10_prefactor_per_second_at_250_C": 11.6, "arrhenius_activation_energy_eV_at_250_C": {"optB88-vdW": 0.01}, "log10_rate_constant_per_second": {"r²SCAN+rVV10": [12.0, 12.0, 11.9, 11.8], "rev-vdW-DF2": [11.9, 11.8, 11.8, 11.7], "optB88-vdW": [11.5, 11.5, 11.5, 11.5], "HSE06-D3(BJ)": [11.8, 11.8, 11.7, 11.7], "ωB97M-V": [11.7, 11.7, 11.7, 11.6], "spread": [0.5, 0.5, 0.4, 0.3]}}, "log10_share_of_sites_taken_if_it_did_not_react": {"r²SCAN+rVV10": [-6.8, -6.7, -6.7, -6.7], "rev-vdW-DF2": [-6.6, -6.6, -6.6, -6.6], "optB88-vdW": [-6.2, -6.3, -6.3, -6.4], "HSE06-D3(BJ)": [-6.5, -6.6, -6.6, -6.6], "ωB97M-V": [-6.5, -6.5, -6.5, -6.5], "spread": [0.6, 0.4, 0.4, 0.3]}}, "reactions": [{"equation": "C₄H₁₀O₃P* + H₂ → BuPO₃H₂ + H*", "vibrations": "calculated", "over_its_transition_state_from_the_bound_molecule": {"log10_prefactor_per_second_at_250_C": 8.6, "arrhenius_activation_energy_eV_at_250_C": {"r²SCAN+rVV10": 2.75, "rev-vdW-DF2": 2.62, "optB88-vdW": 2.75, "HSE06-D3(BJ)": 2.71, "ωB97M-V": 2.98}, "log10_rate_constant_per_second": {"r²SCAN+rVV10": [-24.1, -17.9, -13.6, -10.6], "rev-vdW-DF2": [-22.6, -16.6, -12.6, -9.6], "optB88-vdW": [-24.1, -17.8, -13.6, -10.5], "HSE06-D3(BJ)": [-23.7, -17.5, -13.3, -10.3], "ωB97M-V": [-26.8, -20.0, -15.4, -12.1], "spread": [4.2, 3.4, 2.8, 2.5]}}, "log10_reverse_rate_constant_per_second": {"r²SCAN+rVV10": [12.8, 12.8, 12.8, 12.8], "rev-vdW-DF2": [12.7, 12.7, 12.7, 12.7], "optB88-vdW": [12.7, 12.7, 12.7, 12.7], "HSE06-D3(BJ)": [12.6, 12.6, 12.6, 12.6], "ωB97M-V": [12.9, 12.8, 12.8, 12.8], "spread": [0.3, 0.2, 0.2, 0.2]}, "desorption_of_its_by_product": {"log10_rate_constant_per_second": {"r²SCAN+rVV10": ["at once", "at once", "at once", "at once"], "rev-vdW-DF2": ["at once", "at once", "at once", "at once"], "optB88-vdW": [11.3, "at once", "at once", "at once"], "HSE06-D3(BJ)": [11.5, "at once", "at once", "at once"], "ωB97M-V": ["at once", "at once", "at once", "at once"]}}, "log10_chance_that_a_colliding_molecule_reacts_before_it_leaves": {"r²SCAN+rVV10": [-36.4, -29.8, -25.5, -22.4], "rev-vdW-DF2": [-34.4, -28.4, -24.3, -21.4], "optB88-vdW": [-37.0, -29.5, -25.1, -22.0], "HSE06-D3(BJ)": [-36.7, -29.4, -25.1, -22.0], "ωB97M-V": [-38.6, -31.8, -27.1, -23.8], "spread": [4.2, 3.4, 2.8, 2.4]}, "log10_rate_per_site_per_second": {"r²SCAN+rVV10": [-31.1, -24.6, -20.3, -17.2], "rev-vdW-DF2": [-29.2, -23.2, -19.2, -16.2], "optB88-vdW": [-31.7, -24.3, -19.9, -16.9], "HSE06-D3(BJ)": [-31.4, -24.2, -19.9, -16.9], "ωB97M-V": [-33.3, -26.5, -22.0, -18.6], "spread": [4.1, 3.3, 2.8, 2.4]}}]}, "notes_on_the_results": {"doubts": ["Every OH bridges two Zr, whereas half of those on the like face of HfO₂ are terminal, so the two differ in their sites as well as their cation."]}, "run_times": ["r²SCAN+rVV10 relaxation, with the learned potential PET-MAD choosing the steps, 6 runs (205 to 224 atoms): 76 to 352 s each on 16 vCPUs (AMD EPYC).", "r²SCAN+rVV10 single point, with a search for lower electronic states, 9 runs (205 to 224 atoms): 116 to 311 s each on 16 vCPUs (AMD EPYC, Intel Xeon).", "r²SCAN+rVV10 relaxation of a molecule in the DFT code, with the learned potential PET-MAD choosing the steps, 2 runs (2 to 19 atoms): 13 to 148 s each on 8 vCPUs (AMD EPYC, Intel Xeon).", "r²SCAN+rVV10 single point of a molecule in the DFT code, with a search for lower electronic states, 2 runs (2 to 19 atoms): 18 to 146 s each on 8 vCPUs (AMD EPYC, Intel Xeon).", "search for the step's paths with the learned potential PET-MAD and D3(BJ) (224 atoms): 8,585 s on 32 vCPUs (AMD EPYC).", "r²SCAN+rVV10 search for saddles and their ends in the DFT code, with the learned potential PET-MAD choosing the steps (224 atoms): 729 s on 16 vCPUs (AMD EPYC).", "anneals by molecular dynamics, and relaxations with a learned potential, and not DFT (205 atoms): 78 s on one shared H100.", "rev-vdW-DF2 single point of a molecule in the DFT code, with a search for lower electronic states, 2 runs (2 to 19 atoms): 10 to 36 s each on 8 vCPUs (AMD EPYC, Intel Xeon).", "optB88-vdW single point of a molecule in the DFT code, with a search for lower electronic states, 2 runs (2 to 19 atoms): 10 to 78 s each on 8 vCPUs (AMD EPYC, Intel Xeon).", "HSE06-D3(BJ) single point of a molecule in the DFT code, with a search for lower electronic states (2 atoms): 9 s on 8 vCPUs (AMD EPYC).", "ωB97M-V single point of a molecule in the DFT code, with a search for lower electronic states (2 atoms): 25 s on 8 vCPUs (AMD EPYC).", "HSE06-D3(BJ) single point of a molecule in the DFT code, with a search for lower electronic states (19 atoms): 9 s on one H200.", "ωB97M-V single point of a molecule in the DFT code, with a search for lower electronic states (19 atoms): 18 s on one H200.", "rev-vdW-DF2 single point, with a search for lower electronic states (222 atoms): 75 s on 16 vCPUs (AMD EPYC).", "optB88-vdW single point, with a search for lower electronic states (222 atoms): 79 s on 16 vCPUs (AMD EPYC).", "HSE06-D3(BJ) single point, with a search for lower electronic states (222 atoms): 20 s on one H200.", "ωB97M-V single point, with a search for lower electronic states (222 atoms): 65 s on one H200.", "rev-vdW-DF2 single points on 4 structures in the DFT code, with a search for lower electronic states (224 atoms): 275 s on 16 vCPUs (AMD EPYC).", "optB88-vdW single points on 4 structures in the DFT code, with a search for lower electronic states (224 atoms): 362 s on 16 vCPUs (AMD EPYC).", "HSE06-D3(BJ) single points on 4 structures in the DFT code, with a search for lower electronic states (224 atoms): 75 s on one H200.", "ωB97M-V single points on 4 structures in the DFT code, with a search for lower electronic states (224 atoms): 203 s on one H200.", "r²SCAN+rVV10 force constants by finite differences in the DFT code, 10 runs (205 to 224 atoms): 254 to 3,067 s each on 16 vCPUs (AMD EPYC, Intel Xeon).", "r²SCAN+rVV10 force constants by finite differences in the DFT code, 2 runs (2 to 19 atoms): 25 to 1,317 s each on 8 vCPUs (AMD EPYC, Intel Xeon)."]}